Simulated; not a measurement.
{"title": "Diffusion of V through Ti₃SiC₂, by Si vacancies", "series": ["Guests in Ti₃SiC₂, on the Si site", "V in conducting carbides, on a non-metal's site"], "method": "Plane-wave PAW DFT in our DFT code, in a neutral periodic cell of the ideal crystal, of fixed size, at 0 K, with no zero-point energy or spin–orbit coupling. The learned potential PET-OMat-S 1.0 proposed starting structures, and gives none of the values. r²SCAN relaxed them with quicker settings: a 2×2×2 k-mesh, a smearing of 0.2 eV, coarser grids, larger cores for a host's late metals, and plane waves that fade out around 390 eV. r²SCAN's energies are single points at those structures, on a 6×6×4 mesh (interpolated from a coarser one) with that cutoff at 390 eV and a search for lower electronic and magnetic states, and are extrapolated from a smearing of 0.1 eV to none. PBEsol, RPBE and optB86b-vdW gave single points on the coarse mesh, with spin only where r²SCAN has moments and with those structures stretched to each one's own lattice, and take r²SCAN's correction for the mesh.", "search": "The potential found 5 forms and tried 41 paths between them. r²SCAN then made 6 relaxations, screened the saddles that could matter by single points, and made 4 climbing-image elastic bands, from bent starts. No saddle's vibrations were calculated. The search allows one vacancy, within 6.1 Å of the guest, and at most one host atom on a wrong site, so it leaves out clusters of vacancies. This is diffusion through the perfect lattice, while in a real film grain boundaries are often much faster.", "definitions": "The migration barrier is the highest saddle of the lowest path found on which the guest can travel without end, over the defect's lowest form. The pair has to travel as a whole, so the vacancy must also get round the guest, or leave it and come back. A binding energy is positive where the two attract. The activation energies are the highest saddle over the lone guest on its site, with and without the cost of making the vacancy, and hold at low temperature while few guests are paired. But where a vacancy costs less than the binding energy, most guests on these sites are paired in equilibrium, so the one with equilibrium vacancies counts from the pair, and equals the migration barrier. Clusters aren't allowed for. A guest that prefers another sort of site has to pay that difference too. A removed host atom joins its own pure element (hexagonal close-packed Ti; diamond-cubic Si; diamond), so energies for different sites aren't for one equilibrium. A relaxation volume is by how much the defect would swell the crystal at a fixed shape (which the bulk modulus also assumes), and directions are on the conventional cell's three axes.", "known_errors": "Against measurements, the main method's activation energies with equilibrium vacancies, taken at a pure element's chemical potential or midway between the two and not at these records' narrower limits, were 51% off on average (2.25 eV, and at worst 101% too high, for Mo in MoSi₂) for 10 cases in TiC, ZrC, NbC, NiAl, MoSi₂, TiSi₂, CoSi₂ and TiN, and 9 were too high. That misses our mark for the values. The other functionals erred alike. The cell's size and the search's limits explain a part. The rest, which wasn't tested, is probably that real samples are off stoichiometry, and diffuse by clusters of defects or along boundaries. So diffusion in a real film may be many decades faster. The barrier wasn't checked apart from the other terms. In tests, a final mesh 1.6 times as dense moved 9 barriers by 0.01 eV on average (0.4% of their size, and 0.03 eV at most), and 21 vacancies' formation energies by 0.03 eV on average (1.4% of their size, and 0.13 eV at most). Cells of twice the size moved 14 barriers by 0.09 eV on average (3.0% of their size, and 0.39 eV at most), and 12 vacancies' formation energies by 0.07 eV on average (2.3% of their size, and 0.29 eV at most). VASP in our DFT code's place moved 7 barriers by 0.01 eV on average (0.3% of their size, and 0.02 eV at most), and 4 vacancies' formation energies by 0.01 eV on average (0.3% of their size, and 0.02 eV at most). The search can miss a lower path or form. Of 53 routes that a test searched again, twice as hard and with other potentials, 4 ended with a saddle or a resting form over 0.1 eV lower, and 2 with one that much higher, by up to 23% of the barrier. Binding energies are less sure in proportion. The denser mesh moved 7 of them by 0.03 eV on average (9% of their size, and 0.06 eV at most), and the larger cells moved 10 by 0.04 eV (10%, and 0.14 eV at most).", "host": {"name": "Ti₃SiC₂", "structure": "layered MAX phase", "space_group": "P6_3/mmc (194)", "r²SCAN lattice constants, Å": [3.067, 3.067, 17.681], "r²SCAN bulk modulus, GPa": 193, "supercell": "192 sites, at least 12.27 Å from their images", "formation energy, eV per atom": {"r²SCAN": -0.97, "PBEsol": -0.93, "RPBE": -0.86, "optB86b-vdW": -0.93}, "r²SCAN mean Bader charges, e": {"Ti": 1.62, "Si": -1.04, "C": -1.92}}, "values": {"migration barrier, eV": {"r²SCAN": 1.08, "PBEsol": 0.9, "RPBE": 0.95, "optB86b-vdW": 0.89}, "vacancy's formation energy, eV": {"against pure Si": {"r²SCAN": 2.04, "PBEsol": 2.48, "RPBE": 1.96, "optB86b-vdW": 2.3}}, "activation energy with equilibrium vacancies, eV": {"against pure Si": {"r²SCAN": 3.15, "PBEsol": 3.39, "RPBE": 2.93, "optB86b-vdW": 3.23}}, "binding energy of the lowest pair, eV": {"r²SCAN": -0.03, "PBEsol": -0.02, "RPBE": -0.02, "optB86b-vdW": -0.04}, "activation energy at a fixed concentration of vacancies, eV": {"r²SCAN": 1.11, "PBEsol": 0.91, "RPBE": 0.97, "optB86b-vdW": 0.93}, "r²SCAN binding energy of a pair 5.31 Å apart, eV": -0.03, "the path's highest hop that moves the guest": {"in which": "the guest moves 3.26 Å", "its top over the lowest pair, eV": {"r²SCAN": 1.08, "PBEsol": 0.9, "RPBE": 0.95, "optB86b-vdW": 0.89}}, "directions": "That barrier is for travel within the (0 0 1) plane or any equivalent. No way in all three dimensions was established. A vacancy that goes further than 6.1 Å from the guest wasn't tried, and might open more directions at that barrier.", "agreement": "r²SCAN, PBEsol, RPBE and optB86b-vdW put the migration barrier from 0.89 to 1.08 eV, a spread of 18% of r²SCAN's value."}, "rates": {"about": "Each is log₁₀ of a rate in s⁻¹, as ν exp(−E/kT) with that functional's energy. ν is 2.9 THz, the frequency in a sine-shaped well of the limiting hop's r²SCAN height, length and mass. That leaves out the entropy and the number of equivalent hops, which can add two or more decades, and an error of 0.1 eV is 0.75 decades at 400 °C.", "one pair's passages over the highest saddle": {"100 °C": {"r²SCAN": -2.2, "PBEsol": 0.3, "RPBE": -0.4, "optB86b-vdW": 0.4}, "400 °C": {"r²SCAN": 4.3, "PBEsol": 5.7, "RPBE": 5.3, "optB86b-vdW": 5.8}, "800 °C": {"r²SCAN": 7.4, "PBEsol": 8.2, "RPBE": 8.0, "optB86b-vdW": 8.3}}}, "the lowest form, in r²SCAN": {"form": "The guest is on a site of Si, 0.03 Å from its centre. Empty site: Si (5.3 Å from the guest).", "guest's nearest atoms' distances, Å": {"Ti": [2.73, 2.73, 2.75, 2.75, 2.76, 2.76], "Si": [2.83, 2.83, 2.84, 2.84, 2.85, 2.85]}, "guest's Bader charge, e": 0.06, "guest's Bader volume, Å³": 15.2, "guest's moment, μB": 1.52, "relaxation volume, Å³": 4.2, "guest's moment in the other methods, μB": {"PBEsol": 0.0, "RPBE": 0.0, "optB86b-vdW": 0.0}, "atoms around the guest (x y z from it, Å)": "Ti 1.49 0.87 -2.12; Ti 1.49 0.87 2.12; Ti -0.02 -1.75 2.12; Ti -0.02 -1.75 -2.12; Ti -1.54 0.87 -2.12; Ti -1.54 0.87 2.12; Si -1.50 -2.40 0.00; Si 1.39 -2.47 0.00; Si -2.83 -0.09 0.00; Si 2.84 -0.01 0.00; Si -1.45 2.46 0.00; Si 1.40 2.49 0.00"}, "the highest saddle, in r²SCAN": {"on a hop in which": "the guest moves 3.26 Å", "guest's nearest atoms' distances, Å": {"Ti": [2.44, 2.44, 2.95, 2.96, 2.96, 2.96], "Si": [2.52, 2.63]}, "guest's Bader charge, e": -0.07, "guest's Bader volume, Å³": 19.7, "guest's moment, μB": 1.9, "relaxation volume, Å³": 3.0, "guest's moment in the other methods, μB": {"PBEsol": 0.16, "RPBE": 1.28, "optB86b-vdW": 0.67}, "atoms around the guest (x y z from it, Å)": "Ti -1.00 -0.59 2.14; Ti -1.00 -0.59 -2.15; Si 2.19 1.25 0.00; Si -2.28 -1.33 0.00; Ti 0.59 2.07 2.02; Ti 0.59 2.07 -2.03; Ti 2.10 -0.54 2.02; Ti 2.10 -0.54 -2.02; C 0.58 0.32 3.16; C 0.58 0.32 -3.17"}, "path": {"about": "Energies here are r²SCAN's with the quicker settings, over form A, which is the lowest with the final ones. These hops can be repeated without end, and each round advances the guest by 2.66 Å along [1 2 0] on average.", "forms": {"A": {"energy, eV": 0.0, "form": "The guest is on a site of Si, 0.03 Å from its centre. Empty site: Si (5.3 Å from the guest)."}, "B": {"energy, eV": 0.13, "form": "The guest is on a site of Si, 0.1 Å from its centre. Empty site: Si (3.2 Å from the guest)."}}, "hops": [{"from": "A", "to": "B", "in which": "an atom of Si moves 3.05 Å", "top, eV": 0.76}, {"from": "B", "to": "B", "in which": "the guest moves 3.26 Å", "top, eV": 1.02}, {"from": "B", "to": "B", "in which": "an atom of Si moves 2.8 Å", "top, eV": 0.69}, {"from": "B", "to": "A", "in which": "an atom of Si moves 3.05 Å", "top, eV": 0.76}]}, "run_times": ["r²SCAN relaxation of the perfect supercell, in our DFT code (192 atoms): 189 s on 16 vCPUs (AMD EPYC).", "r²SCAN single points at the full cutoff, on the fine mesh with a search for lower electronic states, and on the coarse mesh, in our DFT code, 2 runs (191 to 192 atoms): 1,131 to 1,144 s each on 32 vCPUs (AMD EPYC, Intel Xeon).", "single points in PBEsol, RPBE, optB86b-vdW, in our DFT code, 2 runs (191 to 192 atoms): 349 to 435 s each on 8 vCPUs (AMD EPYC, Intel Xeon).", "relaxations of a reference crystal or molecule in each functional, in our DFT code, 10 runs (1 to 12 atoms): 4 to 38 s each on 8 vCPUs (AMD EPYC).", "a search for forms and paths with the learned potential PET-OMat-S 1.0, which only proposes structures (191 atoms): 634 s on 8 vCPUs (Intel Xeon).", "a stretch of the search for the lowest path, which is many r²SCAN relaxations and elastic bands, in our DFT code (191 atoms): 462 s on one H100.", "r²SCAN single points at the full cutoff, on the fine mesh with a search for lower electronic states, and on the coarse mesh, in our DFT code, 4 runs (191 to 192 atoms): 43 to 58 s each on one H100.", "single points in PBEsol, RPBE, optB86b-vdW, in our DFT code, 2 runs (191 to 192 atoms): 67 to 141 s each on one H100.", "a search for single sites' forms with the learned potential PET-OMat-S 1.0, which only proposes structures, 2 runs (191 to 192 atoms): 68 to 1,335 s each on 4 vCPUs (AMD EPYC, Intel Xeon).", "r²SCAN relaxations of one site, in our DFT code, 2 runs (191 to 192 atoms): 210 to 889 s each on 8 vCPUs (AMD EPYC, AMD EPYC 9755)."]}